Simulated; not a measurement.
{"material": "amorphous Zr₅₃Ba₄₇ oxynitride with 30% N", "family": "amorphous high-κ oxides", "design": {"base": "Zr", "second": "Ba", "second_percent": 47, "third": null, "third_percent": 0, "fourth": null, "fourth_percent": 0, "nitrogen": 30}, "nominal_atomic_percent": {"Ba": 20.17, "N": 17.13, "O": 39.96, "Zr": 22.74}, "method": "One cell of this glass, which learned potentials quenched from the melt and DFT then relaxed. One cell's values scatter about the glass's. Springs kept the hot anions from pairing. So fast a quench leaves more disorder than a real glass has, and the composition may really crystallise or unmix. VASP then calculated the cells in r²SCAN+rVV10 at one k-point, without spin. A cell counts as relaxed if no force is over 0.15 eV/Å. A learned potential proposes how the ions follow a strain or a field, and directions in which it slides are pinned. That can leave one cell's modulus a fifth too high. The moduli are Voigt's averages, an upper bound. Neighbours are counted within 1.32 times the cation's usual distance to its three nearest anions, and their means are over the cations. The mean bond length averages each kind of bond's median. The formation energy is from the elements' crystals and molecules, whose runs had their own cutoff and k-meshes, with no correction. The electrons' responses are plain r²SCAN's. The spectrum is of independent electrons on a finer mesh, with the empty bands raised by HSE06's shift. Tauc's line is fitted where α is 30,000 to 200,000 per cm, and no gap is given where it ends well below the cells' lowest transitions. The index is at 633 nm, from ε∞ in a finite field, with that spectrum's dispersion.", "check_against_measurements": {"summary": "Against measurements on dense films and bulk glasses of oxides and oxynitrides, this method's mean error, and its root-mean-square error in a change, were: density 1% low and 5% (45 cases); Young's modulus 18% low and 21% (29 cases); index 1% high and 3% (34 cases); dielectric constant κ 3% low and 37% (76 cases); Tauc gap 13% low and 23% (31 cases, and 1 with no value). Over amorphous materials of all sorts, they were 1% high and 2% for 50 bond lengths, and 1% high and 13% for 53 coordination numbers. No formation energy or thermal conductivity was compared.", "properties": {"density": {"bar": "met", "least_change_taken_as_resolved": "12%"}, "Young's modulus": {"bar": "missed, with an error in a change of 21% (23% among films), against a bar of 11% and 64% for predicting no change", "least_change_taken_as_resolved": "26%"}, "refractive index": {"bar": "missed, with an error in a change of 4.1% among films, against a bar of 3.5% and 19% for predicting no change", "least_change_taken_as_resolved": "7%"}, "dielectric constant κ": {"bar": "missed, with an error in a change of 37% (45% among films), against a bar of 15% and 90% for predicting no change", "least_change_taken_as_resolved": "57%"}, "Tauc gap": {"bar": "missed, with an error in a change of 23%, against a bar of 9% and 39% for predicting no change", "least_change_taken_as_resolved": "26%"}, "mean bond length": {"bar": "missed, with an error in a change of 2.7% among films, against a bar of 2% and 22% for predicting no change", "least_change_taken_as_resolved": "4%"}, "mean coordination number": {"bar": "missed, with an error in a change of 13% (15% among films), against a bar of 10% and 69% for predicting no change", "least_change_taken_as_resolved": "17%"}}}, "known_limit": "In the comparison with measurements, five of nine films with much La or Zr had a calculated κ of 1.6 to 1.8 times the measured one, though two of LaLuO₃ had a third too little. So a rise in κ that comes from adding either may not be real.", "atoms_in_the_cell": {"Ba": 21, "N": 18, "O": 40, "Zr": 23}, "density_g_per_cm3": 5.266, "youngs_modulus_gpa": 60.824, "mean_coordination": 5.727, "mean_bond_length_angstrom": 2.448, "formation_energy_ev_per_atom": -2.73, "bulk_modulus_gpa": 49.488, "shear_modulus_gpa": 23.481, "failures": [], "structure_from_the_learned_potential": {"cubic_cell_side_angstrom": 12.33, "positions_angstrom": {"Ba": [[10.833, 4.562, 0.523], [4.984, 2.712, 9.166], [4.428, 11.356, 6.375], [3.41, 7.001, 11.45], [1.591, 2.273, 7.483], [0.488, 2.071, 2.793], [4.837, 2.545, 4.964], [9.874, 11.539, 2.861], [0.538, 4.508, 10.045], [12.248, 9.925, 12.128], [12.088, 8.794, 3.924], [2.081, 6.052, 2.68], [0.593, 8.745, 7.918], [6.398, 5.506, 2.026], [12.222, 5.473, 6.405], [7.909, 1.766, 11.743], [8.947, 10.455, 9.907], [6.084, 8.583, 8.211], [2.763, 10.923, 1.96], [7.087, 5.673, 10.513], [9.028, 8.158, 1.307]], "N": [[3.974, 9.758, 11.999], [11.356, 3.157, 7.353], [8.46, 2.437, 6.556], [6.274, 4.7, 4.97], [10.899, 12.0, 10.815], [9.597, 5.463, 5.541], [8.545, 7.634, 9.332], [1.999, 10.041, 5.753], [6.852, 0.75, 9.546], [10.219, 3.056, 10.662], [8.431, 9.71, 4.535], [10.478, 2.489, 4.148], [4.328, 1.661, 1.752], [9.765, 0.888, 8.246], [6.99, 7.52, 3.601], [8.893, 4.262, 2.389], [7.461, 6.982, 6.432], [0.53, 1.506, 9.848]], "O": [[1.87, 11.661, 11.848], [10.108, 8.313, 6.319], [10.806, 10.439, 7.951], [4.079, 6.71, 3.926], [2.027, 8.625, 10.115], [5.105, 9.13, 5.105], [3.769, 3.802, 7.105], [2.576, 0.804, 5.482], [4.361, 10.574, 8.973], [7.74, 10.963, 7.322], [8.484, 4.783, 8.225], [5.942, 7.37, 12.289], [0.473, 11.828, 3.495], [6.945, 9.926, 1.69], [1.129, 11.027, 9.067], [10.111, 11.932, 5.392], [6.557, 9.965, 10.535], [3.857, 4.937, 1.198], [1.703, 5.712, 8.224], [6.089, 12.1, 12.282], [12.258, 4.702, 3.185], [3.012, 3.102, 11.127], [7.457, 1.088, 2.534], [3.781, 0.564, 10.214], [10.224, 1.692, 1.144], [9.171, 6.141, 11.9], [10.156, 6.977, 3.323], [11.087, 6.488, 8.659], [0.683, 2.043, 0.26], [12.288, 0.486, 6.766], [12.031, 6.352, 11.5], [4.227, 7.196, 6.644], [2.228, 8.679, 3.026], [10.23, 8.857, 11.375], [5.773, 1.177, 6.878], [1.461, 7.132, 5.27], [5.162, 11.317, 3.299], [4.641, 5.842, 9.386], [6.01, 3.469, 11.82], [10.974, 9.657, 1.89]], "Zr": [[8.73, 7.556, 4.8], [9.796, 2.997, 8.592], [7.636, 0.731, 7.617], [11.691, 12.161, 8.867], [9.412, 10.371, 6.371], [5.767, 0.257, 1.891], [7.943, 4.444, 6.175], [11.292, 1.498, 11.499], [2.003, 1.239, 11.161], [3.013, 8.347, 4.892], [4.255, 3.21, 0.386], [9.092, 2.332, 2.713], [5.526, 11.786, 10.316], [9.23, 6.801, 7.713], [10.324, 4.944, 3.717], [1.112, 11.816, 5.377], [3.58, 5.665, 7.737], [2.748, 10.432, 10.277], [6.554, 9.555, 3.697], [10.323, 7.094, 10.585], [5.741, 6.669, 5.143], [5.879, 9.356, 12.32], [10.458, 1.613, 6.114]]}}, "structure_relaxed_by_dft": {"cubic_cell_side_angstrom": 12.281, "positions_angstrom": {"Ba": [[10.761, 4.578, 0.578], [5.034, 2.798, 9.097], [4.232, 11.403, 6.257], [3.413, 6.885, 11.378], [1.648, 2.204, 7.513], [0.661, 2.122, 2.86], [4.742, 2.537, 4.875], [10.031, 11.527, 2.78], [0.507, 4.476, 10.021], [12.243, 9.857, 12.043], [12.001, 8.717, 3.9], [2.085, 6.085, 2.571], [0.571, 8.656, 7.885], [6.397, 5.478, 2.022], [12.198, 5.401, 6.376], [7.917, 1.683, 11.777], [8.866, 10.427, 9.843], [6.024, 8.599, 8.115], [2.712, 10.955, 2.037], [7.043, 5.662, 10.494], [8.914, 8.2, 1.278]], "N": [[3.852, 9.573, 11.971], [11.312, 3.131, 7.389], [8.423, 2.363, 6.374], [6.22, 4.682, 4.94], [10.786, 11.986, 10.861], [9.556, 5.44, 5.549], [8.48, 7.586, 9.287], [1.882, 10.096, 5.645], [6.859, 0.776, 9.48], [10.192, 3.063, 10.637], [8.48, 9.708, 4.484], [10.58, 2.449, 4.183], [4.382, 1.662, 1.78], [9.697, 0.878, 8.134], [6.94, 7.56, 3.582], [8.854, 4.188, 2.485], [7.412, 6.972, 6.387], [0.518, 1.48, 9.871]], "O": [[1.946, 11.615, 11.84], [10.078, 8.264, 6.294], [10.749, 10.361, 8.004], [4.019, 6.713, 3.906], [2.128, 8.482, 9.937], [5.058, 9.148, 5.138], [3.702, 3.806, 7.014], [2.272, 0.905, 5.267], [4.301, 10.556, 8.897], [7.776, 10.943, 7.193], [8.356, 4.68, 8.192], [5.973, 7.372, 12.262], [0.457, 11.778, 3.286], [6.726, 10.031, 1.736], [1.028, 10.879, 9.206], [10.649, 11.626, 5.303], [6.454, 9.929, 10.46], [3.894, 4.922, 1.185], [1.674, 5.683, 8.219], [5.943, 11.994, 12.198], [0.008, 4.736, 3.283], [3.028, 3.123, 11.073], [7.56, 0.962, 2.34], [3.769, 0.649, 10.072], [10.242, 1.757, 1.193], [9.112, 6.15, 11.897], [10.065, 6.909, 3.25], [11.003, 6.392, 8.632], [0.754, 2.051, 0.315], [0.004, 0.477, 6.936], [11.985, 6.357, 11.478], [4.189, 7.2, 6.605], [2.183, 8.653, 3.014], [10.198, 8.844, 11.278], [5.684, 1.205, 6.838], [1.44, 7.169, 5.362], [5.185, 11.421, 3.514], [4.641, 5.764, 9.305], [6.046, 3.447, 11.78], [10.937, 9.555, 1.822]], "Zr": [[8.69, 7.526, 4.752], [9.717, 2.965, 8.608], [7.555, 0.699, 7.513], [11.66, 12.086, 8.92], [9.517, 10.305, 6.32], [5.789, 0.182, 1.912], [7.891, 4.365, 6.117], [11.292, 1.519, 11.519], [2.04, 1.231, 11.148], [2.974, 8.337, 4.878], [4.284, 3.184, 0.381], [9.113, 2.271, 2.805], [5.48, 11.795, 10.208], [9.156, 6.725, 7.675], [10.322, 4.896, 3.758], [0.828, 11.778, 5.272], [3.535, 5.657, 7.681], [2.759, 10.305, 10.243], [6.535, 9.61, 3.76], [10.264, 7.063, 10.54], [5.701, 6.661, 5.112], [5.783, 9.354, 12.265], [10.5, 1.593, 6.166]]}}, "run_times": ["melt and quench on the learned potential PET-MAD-S 1.6 (with VASP's single points, to correct its pressure), 6 runs (98 to 105 atoms): 7,634 to 9,557 s each on 4 vCPUs (AMD EPYC).", "r²SCAN+rVV10 relaxation in VASP, 6 runs (98 to 105 atoms): 688 to 1,620 s each on 16 vCPUs (AMD EPYC, Intel Xeon).", "r²SCAN response to a field in VASP, 4 runs (98 to 105 atoms): 1,868 to 4,744 s each on 16 vCPUs (AMD EPYC, Intel Xeon).", "r²SCAN+rVV10 force constants in VASP, 4 runs (98 to 105 atoms): 1,052 to 1,100 s each on 16 vCPUs (AMD EPYC, Intel Xeon).", "r²SCAN+rVV10 elastic constants in VASP, 6 runs (98 to 105 atoms): 1,124 to 1,829 s each on 16 vCPUs (AMD EPYC, Intel Xeon).", "HSE06 levels in VASP, 4 runs (98 to 105 atoms): 368 to 654 s each on 16 vCPUs (AMD EPYC, Intel Xeon).", "r²SCAN optical spectrum in VASP, 4 runs (98 to 105 atoms): 971 to 1,563 s each on 16 vCPUs (AMD EPYC, Intel Xeon)."]}